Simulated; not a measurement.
{"series": "Wet etching by peracetic acid, as an oxidant, with 3 further water molecules: MH–M′ in a ten-atom cage, as on a (111) face", "what_changes": "the elements", "about": "These values are gathered from the members' own records, and the series may have further members that aren't given here. A pair of members is compared in the methods that have both. The methods disagree on it if two put it in opposite orders, each by more than any stated margin, and it's otherwise too close to tell if one is within that margin. Signs are counted likewise. A percentage is null where the mean size is within the margin. Agreement between methods doesn't show that they're right.", "quantities": [{"quantity": "the free-energy barrier at 25 °C, in kJ/mol, as the largest rise from the separate reactants, their complex or an intermediate", "methods_and_checks": ["Each cluster is a free molecule, whose name gives the bond that breaks after a dash, or as atoms 1 and 2 of its SMILES, and one step's rate isn't a film's etch rate. The functionals' values are def2-TZVPD single points by PySCF 2.15.1, in SMD water unless another continuum is named, on B3LYP-D4's structures, which a learned potential proposed, and with B3LYP-D4's vibrations. Any CCSD(T) is Psi4 1.11's DLPNO, with MP2's correction to the basis limit and ωB97M-V's solvation. The separate reactants are the cluster alone, and the etchant with its waters, each at 1 mol/L but for water, which is pure. Every method's barrier is along the path whose top is the lowest found by ωB97M-V, though it may start from a minimum beside that path, and every method's highest free energy is on that same path, which needn't be the lowest by the other methods. These calculations missed their check against measurements. ωB97M-V's barriers are 13 kJ/mol (17%) off on average for molecules in water, and order 49 of 53 clearly different pairs rightly, but its differences are about as far off as the measured ones are large. Against films' etch rates it's 27 kJ/mol (30%) off for Si, Ge and their compounds, and 44 (54%) too low for metals' oxides. It orders only 24 of 35 clear pairs of films rightly, and wrongly makes nitride faster than silica in dilute HF, and Ge slower than Si in H₂O₂.", "In our oxidations by peroxides, ωB97M-V is on average 14 kJ/mol (about 12% of the barrier) above CCSD(T) at 100 highest saddles whose O–O is over 1.7 Å, by up to 49, but on average level with it at 292 shorter ones. So a barrier with a long O–O is probably too high, and its choice between two mechanisms with unlike O–O lengths is unreliable.", "The products' complex is the lowest oxidised form that was found, which may lie further steps beyond the last saddle."], "members": [{"member": "SiH–Si at a corner of a ten-atom cage cut from silicon and capped with H, as on a (111) face", "note": "Oxidation in one step.", "ωB97M-V": 121.4, "PBE0-D3(BJ)": 106.0, "r²SCAN-D4": 77.2, "LC-ωPBE-D3(BJ)": 142.5, "ωB97M-V in C-PCM": 140.1}, {"member": "SiH–Ge at a corner of a ten-atom cage cut from silicon and capped with H, as on a (111) face, with Si elsewhere", "note": "Oxidation in one step.", "ωB97M-V": 120.3, "PBE0-D3(BJ)": 106.5, "r²SCAN-D4": 79.8, "LC-ωPBE-D3(BJ)": 140.9, "ωB97M-V in C-PCM": 141.7}, {"member": "GeH–Si at a corner of a ten-atom cage cut from silicon and capped with H, as on a (111) face, with Si elsewhere", "note": "Oxidation in several steps.", "ωB97M-V": 115.3, "PBE0-D3(BJ)": 99.9, "LC-ωPBE-D3(BJ)": 137.4, "ωB97M-V in C-PCM": 129.5}]}, {"quantity": "the path's highest free energy above the separate reactants at 25 °C, in kJ/mol", "methods_and_checks": ["Each cluster is a free molecule, whose name gives the bond that breaks after a dash, or as atoms 1 and 2 of its SMILES, and one step's rate isn't a film's etch rate. The functionals' values are def2-TZVPD single points by PySCF 2.15.1, in SMD water unless another continuum is named, on B3LYP-D4's structures, which a learned potential proposed, and with B3LYP-D4's vibrations. Any CCSD(T) is Psi4 1.11's DLPNO, with MP2's correction to the basis limit and ωB97M-V's solvation. The separate reactants are the cluster alone, and the etchant with its waters, each at 1 mol/L but for water, which is pure. Every method's barrier is along the path whose top is the lowest found by ωB97M-V, though it may start from a minimum beside that path, and every method's highest free energy is on that same path, which needn't be the lowest by the other methods. These calculations missed their check against measurements. ωB97M-V's barriers are 13 kJ/mol (17%) off on average for molecules in water, and order 49 of 53 clearly different pairs rightly, but its differences are about as far off as the measured ones are large. Against films' etch rates it's 27 kJ/mol (30%) off for Si, Ge and their compounds, and 44 (54%) too low for metals' oxides. It orders only 24 of 35 clear pairs of films rightly, and wrongly makes nitride faster than silica in dilute HF, and Ge slower than Si in H₂O₂.", "In our oxidations by peroxides, ωB97M-V is on average 14 kJ/mol (about 12% of the barrier) above CCSD(T) at 100 highest saddles whose O–O is over 1.7 Å, by up to 49, but on average level with it at 292 shorter ones. So a barrier with a long O–O is probably too high, and its choice between two mechanisms with unlike O–O lengths is unreliable.", "The products' complex is the lowest oxidised form that was found, which may lie further steps beyond the last saddle."], "members": [{"member": "SiH–Si at a corner of a ten-atom cage cut from silicon and capped with H, as on a (111) face", "ωB97M-V": 121.4, "PBE0-D3(BJ)": 106.0, "r²SCAN-D4": 77.2, "LC-ωPBE-D3(BJ)": 142.5, "ωB97M-V in C-PCM": 140.1}, {"member": "SiH–Ge at a corner of a ten-atom cage cut from silicon and capped with H, as on a (111) face, with Si elsewhere", "ωB97M-V": 120.3, "PBE0-D3(BJ)": 106.5, "r²SCAN-D4": 79.8, "LC-ωPBE-D3(BJ)": 140.9, "ωB97M-V in C-PCM": 141.7}, {"member": "GeH–Si at a corner of a ten-atom cage cut from silicon and capped with H, as on a (111) face, with Si elsewhere", "ωB97M-V": 115.3, "PBE0-D3(BJ)": 99.9, "LC-ωPBE-D3(BJ)": 137.4, "ωB97M-V in C-PCM": 129.5}]}, {"quantity": "the free energy of the whole reaction with the neutral reagent, between separate molecules with no explicit water at 25 °C, in kJ/mol", "methods_and_checks": ["Each cluster is a free molecule, whose name gives the bond that breaks after a dash, or as atoms 1 and 2 of its SMILES, and one step's rate isn't a film's etch rate. The functionals' values are def2-TZVPD single points by PySCF 2.15.1, in SMD water unless another continuum is named, on B3LYP-D4's structures, which a learned potential proposed, and with B3LYP-D4's vibrations. Any CCSD(T) is Psi4 1.11's DLPNO, with MP2's correction to the basis limit and ωB97M-V's solvation. The separate reactants are the cluster alone, and the etchant with its waters, each at 1 mol/L but for water, which is pure.", "Against eight measured equilibria, ωB97M-V's net reactions are 28 kJ/mol (109%) too favourable for the four in which HF replaces a borate's OH, and 6 (47%) off on average for the rest."], "members": [{"member": "SiH–Si at a corner of a ten-atom cage cut from silicon and capped with H, as on a (111) face", "ωB97M-V": -466.8, "PBE0-D3(BJ)": -439.4, "r²SCAN-D4": -446.8, "LC-ωPBE-D3(BJ)": -456.5, "CCSD(T)": -468.9, "ωB97M-V in C-PCM": -466.9}, {"member": "SiH–Ge at a corner of a ten-atom cage cut from silicon and capped with H, as on a (111) face, with Si elsewhere", "ωB97M-V": -395.4, "PBE0-D3(BJ)": -372.4, "r²SCAN-D4": -377.8, "LC-ωPBE-D3(BJ)": -388.7, "ωB97M-V in C-PCM": -392.3}, {"member": "GeH–Si at a corner of a ten-atom cage cut from silicon and capped with H, as on a (111) face, with Si elsewhere", "ωB97M-V": -397.7, "PBE0-D3(BJ)": -374.7, "r²SCAN-D4": -380.3, "LC-ωPBE-D3(BJ)": -390.3, "ωB97M-V in C-PCM": -394.5}], "agreement": {"margin": 4.0, "all methods": {"on_each_member's_sign": {"agree": 3, "disagree": 0}, "on_each_pair's_order": {"agree": 2, "disagree": 0, "too_close_to_tell": 1}}, "PBE0-D3(BJ) against ωB97M-V": {"on_each_member's_sign": {"agree": 3, "disagree": 0}, "on_each_pair's_order": {"agree": 2, "disagree": 0, "too_close_to_tell": 1}, "mean_difference": 24.5, "mean_absolute_difference_as_percent_of_the_mean_size": 5.8, "mean_absolute_difference_in_changes_between_members_as_percent_of_their_mean_size": 6.2}, "r²SCAN-D4 against ωB97M-V": {"on_each_member's_sign": {"agree": 3, "disagree": 0}, "on_each_pair's_order": {"agree": 2, "disagree": 0, "too_close_to_tell": 1}, "mean_difference": 18.3, "mean_absolute_difference_as_percent_of_the_mean_size": 4.4, "mean_absolute_difference_in_changes_between_members_as_percent_of_their_mean_size": 3.6}, "LC-ωPBE-D3(BJ) against ωB97M-V": {"on_each_member's_sign": {"agree": 3, "disagree": 0}, "on_each_pair's_order": {"agree": 2, "disagree": 0, "too_close_to_tell": 1}, "mean_difference": 8.13, "mean_absolute_difference_as_percent_of_the_mean_size": 1.9, "mean_absolute_difference_in_changes_between_members_as_percent_of_their_mean_size": 5.0}, "ωB97M-V in C-PCM against ωB97M-V": {"on_each_member's_sign": {"agree": 3, "disagree": 0}, "on_each_pair's_order": {"agree": 2, "disagree": 0, "too_close_to_tell": 1}, "mean_difference": 2.07, "mean_absolute_difference_as_percent_of_the_mean_size": 0.5, "mean_absolute_difference_in_changes_between_members_as_percent_of_their_mean_size": 4.6}}}]}